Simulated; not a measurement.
{"material": "amorphous In₇₄Al₁₃Hf₁₃ oxide", "nominal_atomic_percent": {"Al": 5.07, "Hf": 5.07, "In": 28.85, "O": 61.01}, "how_its_cells_were_made": "The learned potential PET-MAD-S 1.6 cooled 6 melts of about 100 atoms (starting temperature 3200 to 3800 K) at 71 to 250 K/ps, with its pressure corrected to DFT's, to 45% of their starting temperature, and then to 300 K in a few ps. VASP, in r²SCAN+rVV10 without spin, then relaxed each glass's atoms and volume at 0 K. Springs kept the hot anions from pairing. So fast a quench leaves more disorder than a real glass has, and the composition may really crystallise or unmix.", "cell": "Number 2 of 6. One cell's values scatter about the glass's.", "atoms_in_the_cell": {"Al": 5, "Hf": 5, "In": 29, "O": 61}, "structure": {"method": "A learned potential's quench, last relaxed in r²SCAN+rVV10 by our DFT code.", "cubic_cell_side_angstrom": 10.827, "positions_angstrom": {"Al": [[8.0, 2.63, 7.68], [5.08, 3.9, 8.12], [4.09, 2.57, 0.01], [8.69, 0.25, 5.85], [3.56, 0.75, 3.44]], "Hf": [[8.35, 0.33, 9.73], [10.25, 8.84, 0.06], [1.38, 3.26, 2.3], [0.76, 0.91, 4.8], [5.32, 10.51, 9.06]], "In": [[5.79, 3.64, 3.2], [9.41, 1.18, 2.31], [2.25, 8.67, 9.51], [8.7, 3.32, 4.65], [6.41, 0.93, 1.67], [0.29, 3.08, 7.56], [3.45, 9.1, 6.09], [9.84, 6.14, 2.08], [5.83, 5.85, 5.68], [1.31, 8.76, 3.85], [6.49, 4.47, 10.72], [2.69, 6.05, 3.54], [7.23, 8.59, 6.66], [4.74, 7.09, 8.76], [9.21, 6.54, 5.22], [1.56, 6.48, 6.92], [1.31, 0.88, 10.53], [6.88, 8.39, 0.51], [9.08, 5.58, 8.28], [3.5, 9.4, 1.37], [9.75, 3.3, 10.6], [1.34, 5.53, 10.68], [2.97, 1.41, 7.87], [2.92, 3.56, 5.35], [0.09, 9.99, 7.67], [5.87, 9.01, 3.86], [8.91, 9.05, 3.16], [5.71, 1.16, 5.87], [4.34, 6.33, 1.05]], "O": [[8.44, 4.94, 10.31], [5.91, 5.19, 1.84], [4.21, 9.15, 10.17], [0.28, 7.11, 0.67], [1.95, 10.53, 8.53], [4.41, 10.78, 7.12], [5.94, 6.62, 10.39], [8.27, 1.59, 0.48], [5.56, 2.72, 1.02], [9.19, 5.13, 3.75], [4.45, 2.75, 6.92], [1.61, 9.74, 0.43], [7.76, 7.93, 4.54], [1.51, 2.37, 9.07], [2.68, 4.99, 1.57], [5.23, 8.13, 1.9], [2.59, 2.39, 0.87], [2.3, 7.36, 5.14], [1.82, 1.95, 6.2], [9.23, 3.87, 6.87], [6.52, 10.51, 10.7], [6.96, 10.35, 5.42], [9.22, 2.16, 8.88], [5.27, 7.88, 5.57], [7.79, 1.86, 6.06], [10.36, 6.65, 6.9], [4.14, 10.14, 4.39], [10.55, 2.39, 3.72], [8.92, 9.78, 7.08], [6.82, 4.24, 4.94], [0.28, 8.25, 9.0], [10.34, 10.72, 9.76], [10.44, 7.61, 3.7], [4.8, 5.49, 7.45], [6.79, 3.69, 8.38], [2.62, 7.8, 2.43], [1.85, 4.49, 6.93], [1.79, 10.68, 3.3], [1.44, 4.52, 3.97], [4.32, 0.36, 1.89], [7.67, 2.24, 3.05], [7.67, 6.49, 6.9], [5.96, 8.72, 8.27], [9.94, 10.09, 1.64], [2.41, 2.11, 3.72], [9.61, 10.76, 4.3], [4.93, 1.88, 4.08], [10.82, 4.48, 1.28], [0.09, 1.99, 1.05], [4.51, 3.99, 9.81], [4.17, 1.25, 9.67], [3.03, 6.68, 10.18], [1.3, 9.85, 5.8], [8.44, 9.05, 10.01], [4.27, 4.93, 4.39], [8.62, 7.7, 1.46], [6.95, 0.84, 8.33], [3.01, 7.82, 7.7], [10.3, 1.06, 6.49], [7.12, 9.98, 2.48], [0.03, 4.71, 9.21]]}}, "density": {"method": "The volume that VASP's r²SCAN+rVV10 gave after the learned potential's quench.", "known_error": "It was 4% from the measured density (root mean square) in 45 oxide glasses and dense films.", "g_per_cm3": 6.98}, "thermal_conductivity": {"method": "Calculated by the harmonic theory of Allen and Feldman, in r²SCAN+rVV10 without spin, by our plane-wave PAW DFT code. That relaxed the cell's atoms again at its volume, to 0.003 eV/Å, and found its force constants by perturbation theory, at 500 eV and Γ. They were interpolated to 4×4×4 wavevectors, with the long-ranged forces of the Born charges. A mode's diffusivity sums its couplings to the others by the heat flux, and we gave that sum's delta function a Gaussian's standard deviation of 1.1 meV, which is four spacings of the lower half of the modes. The modes have Bose–Einstein statistics, and the structure is frozen at every temperature. Anharmonicity, the long free paths of sound waves, any electrons' heat and a film's interfaces are left out.", "known_error": "It usually reads low, and it failed its check on films. For about 55 bulk oxide glasses at room temperature, it gave a median 0.8 of the measured value, and 0.65 to 1.1 for eight in ten. About a quarter of those were measured as diffusivities, which we multiplied by our own heat capacities. For 19 oxide and nitride films the median was 0.8 too, but that range was 0.5 to 1.6, and it predicted the changes between one laboratory's films no better than assuming none. In–Zn and In–Ga–Zn oxides read 0.45 to 0.75, and no oxide of Hf or Zr could be checked. Other temperatures are nearly unchecked, and the cold values can be much lower still, as Si₃N₄'s was at 100 K.", "at_300_k_w_per_m_k": 0.817, "along_x_y_and_z_at_300_k_w_per_m_k": [0.828, 0.808, 0.816], "by_temperature_w_per_m_k": {"100 K": 0.433, "150 K": 0.582, "200 K": 0.69, "250 K": 0.765, "300 K": 0.817, "400 K": 0.881, "500 K": 0.915, "600 K": 0.935}}, "dielectric_response": {"method": "Perturbation theory in r²SCAN+rVV10 by our DFT code, on a shifted 2×2×2 mesh, with the ions' part from the harmonic modes at Γ. One soft mode can dominate that part in a cell.", "known_error": "These weren't themselves checked against measurements. In 356 oxide cells both constants were a median 2% above those of a method in VASP, whose static constant erred by about 25% against measured oxides. That one was 1.6 to 1.8 times too high for five of nine films with much La or Zr, and only 0.4 to 0.6 of the four highest measured constants, those of Nb₂O₅, SrTa₂O₆, LaLuO₃ and a bismuth borate.", "electronic_dielectric_constant": 4.29, "static_dielectric_constant": 17.7, "mean_born_charges_e": {"Al": 2.87, "Hf": 4.78, "In": 3.29, "O": -2.19}}, "notes_on_the_results": {"remarks": ["2 of the 6 melts showed Bragg peaks at first, and ended amorphous only when cooled again, faster."]}, "run_times": ["r²SCAN+rVV10 relaxation, perturbation theory with a field and Allen–Feldman sums in our DFT code (100 atoms): 680 s on 16 vCPUs (AMD EPYC)."]}